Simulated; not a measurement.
{"formula": "TiNbRh2", "space_group": "P4/mmm", "property": "orbital make-up of the electronic states", "method": {"name": "r²SCAN, with Löwdin's projections of the states", "program": "our DFT code", "known_error": "In our tests on 61 crystals, our DFT code and VASP agreed within 0.05 eV on a centre and 1 point on a share nine times in ten, but another choice of orbitals often changes a share by 10 to 60% of itself, and typically moves a centre by 0.1 eV, or by 0.3 for an early metal's d and 0.7 for a metal's p."}, "notes": ["Our DFT code projects the states on free atoms' orbitals, made orthogonal by Löwdin's method, and our own script averages over energy, so counts and shares are approximate.", "A shell's centre is the mean energy of the middle 80% of its filled states, over all its element's atoms, and its marks are the means around their 10% and 90% points. Its count includes its share of the bonds, so a formally empty shell has one too.", "Energies are from the Fermi level, and states are counted down to −12 eV, or −17 for Ti 3d and Nb 4d. A shell may have gaps between its marks, so its centre is a mean and needn't be a level. Weight in a distant band can pull a mark far out, and the centre too.", "Densities of states are of both spins, and are converged to about 5%, except beside narrow peaks and in dips. Those at the Fermi level are averaged over about 0.1 eV, so beside a steep edge they take in its tail.", "The rest of the states lies in shells that aren't named, such as most elements' outer s, or in no orbital, as between the atoms. Most metals' empty p shells aren't projected on, so their neighbours' counts and shares take in part of that weight."], "structure": {"cell": {"a": 2.924, "c": 7.11}, "sites": [["Ti", "1a", 0, 0, 0], ["Nb", "1b", 0, 0, 0.5], ["Rh", "2h", 0.5, 0.5, 0.2208]], "relaxed_in": "r²SCAN", "starting_structure": "a calculated one from the Open Quantum Materials Database"}, "values": {"filled_shells": {"Ti 3d": {"electrons_per_atom": 2.8, "centre_eV": -3.05, "lower_mark_eV": -5.0, "upper_mark_eV": -0.6}, "Nb 4d": {"electrons_per_atom": 4.1, "centre_eV": -2.3, "lower_mark_eV": -4.8, "upper_mark_eV": -0.5}, "Rh 4d": {"electrons_per_atom": 8.2, "centre_eV": -3.4, "lower_mark_eV": -4.9, "upper_mark_eV": -1.6}}, "states_at_the_fermi_level_per_eV_per_atom": 0.4, "mean_states_per_eV_per_atom_in_ranges_from_the_fermi_level": {"−1.5 to 0 eV": 0.7, "−0.3 to 0 eV": 0.48, "0 to 0.3 eV": 0.39, "0 to 1.5 eV": 1.14}, "shares_at_the_fermi_level_percent": {"Nb 4d": 34, "Rh 4d": 33, "Ti 3d": 21, "the rest": 12}, "states_at_the_fermi_level_per_eV_per_atom_of_its_element": {"Ti 3d": 0.34, "Nb 4d": 0.54, "Rh 4d": 0.27}}, "ground_state": {"method": "r²SCAN", "program": "our DFT code", "energy_above_hull_meV_per_atom": 0, "magnetic_order": "none"}, "notes_on_the_results": {"notes": ["Within 1.5 eV of the Fermi level the density of states, per eV and atom and averaged over about 0.1 eV, is highest (1.60) at +0.70 eV. Within 1.5 eV of the Fermi level it is lowest (0.38) at +0.15 eV."]}, "run_times": {"this_property": ["Our DFT code, r²SCAN single point with density of states (4 atoms, 720 k-points, 4,840-point k-mesh for the density of states): 17 s on 4 vCPUs (AMD EPYC)."]}}